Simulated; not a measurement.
{"formula": "Eu3Sb5O12", "space_group": "I-43m", "property": "Bader charges", "method": {"name": "r²SCAN, with Bader's analysis of the density", "program": "our DFT code", "known_error": "In our tests on over 100 crystals, our DFT code's and VASP's mean charges of an element differed by 0.01 e in the median, and by about 0.3 e at most, in perchlorates, where our DFT code's match a calculation with all the electrons."}, "notes": ["A Bader charge is not an oxidation state: in a salt it's usually smaller, and in an alloy it also counts how the atoms share the space.", "Our own script averages the atoms' charges, and gives any maximum of the density on a bond between two like atoms of a non-metal or metalloid to those atoms.", "The values leave out spin–orbit coupling.", "The remaining notes are on the crystal's structure and ground state.", "r²SCAN puts Eu's filled 4f levels too high, which narrows the gap of a compound of divalent Eu or closes it, and its volume can be 5% too small. It also binds trivalent Eu too weakly, by about 0.6 eV for each Eu atom beyond its usual error, in our test against measurement.", "Beside the open 4f shell of trivalent Ce, Eu or Yb, the gap in r²SCAN usually opens at the 4f levels, and was 4 to 8 times too narrow in our tests on five oxides.", "r²SCAN can choose the wrong magnetic order, or give one to a crystal that really has none."], "caution": "The crystal's structure or ground state is in some doubt; see the notes after the results.", "values": {"mean_charges_e": {"Eu": 2.13, "Sb": 1.9, "O": -1.33}, "mean_basin_volumes_Å3": {"Eu": 15.0, "Sb": 22.0, "O": 14.1}}, "structure": {"cell": {"a": 10.908}, "sites": [["Eu", "12d", 0.25, 0.5, 0], ["Sb", "8c", 0.245, 0.245, 0.245], ["Sb", "12e", 0.2801, 0, 0], ["O", "24g", 0.0995, 0.0995, 0.392], ["O", "24g", 0.1381, 0.1381, 0.664]], "relaxed_in": "r²SCAN", "starting_structure": "a calculated one from the Materials Project"}, "ground_state": {"method": "r²SCAN", "program": "our DFT code", "energy_above_hull_meV_per_atom": 14, "magnetic_order": "ferromagnetic", "kind_of_order_is_decided_in_this_method": false}, "notes_on_the_results": {"notes": ["The remaining notes are on the crystal's structure and ground state.", "Its Eu has a moment of about 6 μB, which marks it as trivalent, or nearly so. The real trivalent ion has no moment in its ground state, since its orbital moment, which is left out here, cancels its spin. r²SCAN also puts its one empty majority-spin 4f level at or just above the Fermi level, which closes any real gap or makes it far too narrow.", "The magnetic order is undecided, since the lowest states are too close to rank with confidence.", "The ground state's band edges weren't searched for again with spin–orbit coupling, so its gap with that may be too wide."]}, "run_times": {"this_property": ["Our DFT code, r²SCAN single point with Bader charges (40 atoms, 4×4×4 k-mesh, spin-polarised): 2.8 min on 16 vCPUs (AMD EPYC)."]}}